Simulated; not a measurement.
{"formula": "InGaAlSb3", "space_group": "Imm2", "property": "Pockels effect", "method": {"name": "r²SCAN perturbation theory for χ⁽²⁾, the Raman tensors and the Born charges, and r²SCAN+rVV10 finite displacements for the vibrations at Γ, in a clamped cell at 0 K and at low optical frequency", "program": "The DFT code, with our own scripts for combining those by Veithen, Gonze and Ghosez's formula", "known_error": "The error of these figures isn't known, since our tests against measurement counted no such run."}, "notes": ["The values leave out spin–orbit coupling.", "The remaining notes are on the crystal's structure and ground state.", "Without spin–orbit coupling, a narrow gap in r²SCAN+rVV10 of a compound of Sb, Te, Hg or Tl can be too wide as well as too narrow.", "With spin–orbit coupling a gap in r²SCAN+rVV10 is usually too narrow, so it needn't be nearer the real one than the gap without."], "caution": "Some of these results are doubtful; see the notes after them.", "values": {"largest_r_pm_per_V": null, "largest_n3r_pm_per_V": null, "largest_n3r_over_the_permittivity_along_the_field_pm_per_V": null}, "structure": {"cell": {"a": 4.417, "b": 4.424, "c": 18.834}, "sites": [["In", "2a", 0, 0, 0], ["Ga", "2a", 0, 0, 0.3305], ["Al", "2a", 0, 0, 0.6705], ["Sb", "2b", 0, 0.5, 0.2509], ["Sb", "2b", 0, 0.5, 0.5911], ["Sb", "2b", 0, 0.5, 0.9095]], "relaxed_in": "r²SCAN+rVV10", "starting_structure": "a calculated one from the Materials Project"}, "ground_state": {"method": "r²SCAN+rVV10", "program": "dft", "energy_above_hull_meV_per_atom": 13, "magnetic_order": "none"}, "notes_on_the_results": {"notes": ["This run failed a check, so its figures are only in these notes, as calculated, and aren't given as values. In r²SCAN+rVV10 the least direct gap is only 0.63 eV, under our limit of 0.7 eV, below which a response of third order depends strongly on the gap, and may not be converged.", "The electrons' response keeps r²SCAN's own gap, which is about 0.6 eV on its k-mesh, though a mesh can miss the band edges. The cell is clamped, as above its acoustic resonances, so the part that a piezoelectric strain adds is left out.", "r in pm/V, with its electrons' and its ions' parts in brackets, and x, y and z along a, b and c: r₅₁ = −4.43 (−5.35, +0.91), r₁₃ = −4.18 (−5.30, +1.12), r₄₂ = +3.72 (+4.61, −0.89), r₂₃ = +3.50 (+4.58, −1.07), r₃₃ = −0.48 (−0.52, +0.05), and symmetry gives the rest.", "The largest coefficient for any polarisation of the light and direction of the field is 5.12 pm/V, for light polarised at θ = 53° from z and φ = 0° from x, and a field at θ = 57° from z and φ = 0° from x. The clamped permittivity along that field is 14.7.", "Of that coefficient, taken as positive, the electrons give +6.25 pm/V and the ions −1.13. The ions' largest parts come from the vibrations at 207 cm⁻¹ (−0.35 pm/V, with its kinetic energy 61% on Ga and 38% on Sb), 177 cm⁻¹ (−0.28 pm/V, with 54% on Sb and 46% on In) and 301 cm⁻¹ (−0.27 pm/V, with 81% on Al and 19% on Sb).", "The electrons' refractive index n at low frequency is 3.641 for light polarised along a, 3.637 along b and 3.624 along c. A field E changes the refractive index n by −n³rE/2.", "The product n³r reaches 246 pm/V, for about the same light and field as r.", "The ratio of n³r to the clamped permittivity along the field reaches 16.7 pm/V, for about the same light and field as r."]}, "run_times": {"this_property": ["r²SCAN DFPT Raman tensors and χ⁽²⁾ with their ground state (6 atoms, 5×5×5 k-mesh, 10×10×10 k-mesh for the density and further k-points of its own for the field's response): 18 min on 16 vCPUs (AMD EPYC).", "r²SCAN+rVV10 finite-difference Γ-point phonons with their ground state (6 atoms, 200 k-points): 62 s on 16 vCPUs (AMD EPYC).", "r²SCAN DFPT permittivity and Born charges with their ground state (6 atoms, 200 k-points, further k-points of its own for the field's response): 41 s on 16 vCPUs (AMD EPYC).", "Together these used 5.4 vCPU-hours."]}}